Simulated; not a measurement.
{"formula": "Cu3AsSe4", "space_group": "I-42m", "property": "Raman spectrum", "method": {"name": "harmonic modes at Γ, from force constants by perturbation theory in r²SCAN", "program": "The DFT code, with our own scripts for the modes and their symmetries", "known_error": "In our tests on 8 metals, half of 23 measured Raman lines were met within 2.1%, but three were 13 to 15% off."}, "notes": ["Only a few kinds of bond are examined in naming a mode's motion, so it may also stretch others.", "The lines' areas aren't calculated.", "The k-points can move a metal's low modes far: in our tests a denser mesh raised one by half in one metal, and made a large imaginary one real in another.", "The remaining notes are on the crystal's structure and ground state.", "r²SCAN puts Cu's and Ag's filled d levels too high, so such a compound's gap is typically 0.6 to 1.1 eV too narrow, and can close."], "caution": "Some of these results are doubtful; see the notes after them.", "structure": {"cell": {"a": 5.566, "c": 11.049}, "sites": [["Cu", "2a", 0, 0, 0], ["Cu", "4d", 0, 0.5, 0.25], ["As", "2b", 0, 0, 0.5], ["Se", "8i", 0.2462, 0.2462, 0.1289]], "relaxed_in": "r²SCAN", "starting_structure": "a calculated one from the Materials Project"}, "values": {"lines_allowed_by_symmetry": 14, "strongest_line_cm-1": null, "strongest_line_percent_of_area": null, "strongest_line_efficiency_1e-9_per_cm_per_sr": null, "total_efficiency_1e-9_per_cm_per_sr": null, "lines": [{"frequency_cm-1": 62, "symmetry": "E", "kinetic_energy_and_motion": "Cu 57%, Se 39%"}, {"frequency_cm-1": 75, "symmetry": "B1", "kinetic_energy_and_motion": "Cu 70%, Se 30%"}, {"frequency_cm-1": 85, "symmetry": "E", "kinetic_energy_and_motion": "Se 47%, Cu 36%, As 17%"}, {"frequency_cm-1": 95, "symmetry": "B2", "kinetic_energy_and_motion": "Cu 41%, Se 38%, As 21%"}, {"frequency_cm-1": 150, "symmetry": "E", "kinetic_energy_and_motion": "Cu 86%; stretches Cu–Se"}, {"frequency_cm-1": 150, "symmetry": "A1", "kinetic_energy_and_motion": "Se 100%"}, {"frequency_cm-1": 153, "symmetry": "B2", "kinetic_energy_and_motion": "Cu 75%, Se 24%; stretches Cu–Se"}, {"frequency_cm-1": 183, "symmetry": "B2", "kinetic_energy_and_motion": "Se 53%, Cu 46%; stretches Cu–Se"}, {"frequency_cm-1": 188, "symmetry": "A1", "kinetic_energy_and_motion": "Se 100%"}, {"frequency_cm-1": 189, "symmetry": "E", "kinetic_energy_and_motion": "Se 55%, Cu 42%; stretches Cu–Se"}, {"frequency_cm-1": 199, "symmetry": "E", "kinetic_energy_and_motion": "Se 56%, Cu 41%; stretches Cu–Se"}, {"frequency_cm-1": 213, "symmetry": "E", "kinetic_energy_and_motion": "As 59%, Se 35%; stretches As–Se"}, {"frequency_cm-1": 217, "symmetry": "B1", "kinetic_energy_and_motion": "Se 70%, Cu 30%; stretches Cu–Se"}, {"frequency_cm-1": 228, "symmetry": "B2", "kinetic_energy_and_motion": "As 64%, Se 31%; stretches As–Se"}], "optical_modes_by_where_symmetry_allows_them": {"Raman": "2A1 + 2B1", "Raman and infrared": "4B2 + 6E", "neither Raman nor infrared": "A2"}}, "ground_state": {"method": "r²SCAN", "program": "dft", "energy_above_hull_meV_per_atom": 0, "magnetic_order": "none"}, "notes_on_the_results": {"notes": ["In r²SCAN the crystal has no gap, so any laser would be in resonance.", "A separate calculation of its harmonic spectrum, by frozen waves, found no imaginary mode at its own wavevectors.", "The remaining notes are on the crystal's structure and ground state.", "Learned potentials relaxed some other structures of this formula and put them higher, and DFT didn't calculate them, so one may still be lower."]}, "run_times": {"this_property": ["r²SCAN DFPT Γ-point phonons with their ground state (8 atoms, 600 k-points): 23 min on 16 vCPUs (AMD EPYC)."]}}